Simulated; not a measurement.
{"formula": "Fe4Ni7Pt", "space_group": "P-1", "property": "magnetic ground state among collinear orders", "method": {"name": "r²SCAN", "program": "dft", "known_error": "On metals of V to Ni other than oxides and halides in our tests, it told rightly whether a magnet has a net moment or is an antiferromagnet in 82 of 96, made strong magnets' net moments 14% too large on average, and gave moments to 13 of 22 that have no magnetic order. Its competing phases and elements may have used any of our builds. Put on one zero, their energies agreed within 0.13 meV per atom in nine of ten, but about one magnetic run in fifty ended in another state."}, "notes": ["The moments are spins alone, and a site's is that within a sphere whose radius is about 0.4 of its atom's shortest bond.", "A label such as Fe1 counts that element's sites, in the structure's order.", "The values with spin–orbit coupling rest on a further run, with no atom moved and the spins started along c. All the others leave it out.", "Moments that are too large can reverse the polarisation's sign, as they do in iron.", "r²SCAN puts the magnetic metals Cr, Fe and Co too low in energy beside many of their compounds, so one that has been made can seem unstable, most of all where that element is among its competing phases.", "In our tests r²SCAN made most magnetic metals' net moments too large, a few by over half. A weak moment can be several times too large, and even a large one may not be real."], "caution": "Some of these results are doubtful; see the notes after them.", "values": {"magnetic_order": "ferromagnetic", "kind_of_order_is_decided_in_this_method": true, "net_moment_μB_per_formula_unit": 17.39, "magnetisation_T": 1.47, "site_moments_μB": {"Fe1": 3.1, "Fe2": 3.06, "Ni1": 0.78, "Ni2": 0.8, "Ni3": 0.81, "Ni4": 0.79, "Pt": 0.37}, "spin_polarisation_at_fermi_level_percent": -62, "with_spin_orbit": {"sizes_of_spin_moments_μB": {"Fe": 3.07, "Ni": 0.79, "Pt": 0.37}, "net_spin_moment_μB_per_formula_unit": 17.27}, "without_it_on_the_same_k_points": {"sizes_of_spin_moments_μB": {"Fe": 3.07, "Ni": 0.79, "Pt": 0.37}, "net_spin_moment_μB_per_formula_unit": 17.3}, "list_of_orders": [{"order": "parallel spins", "energy_meV_per_magnetic_atom": 0}, {"order": "spins opposed in none of the Fe2–Fe2 pairs at 2.52 Å, none of the Fe1–Fe2 pairs at 2.57 Å, none of the Fe1–Fe1 pairs at 2.58 Å and all at 4.33 Å", "energy_meV_per_magnetic_atom": 48}, {"order": "spins opposed in all of the Fe2–Fe2 pairs at 2.52 Å, none of the Fe1–Fe2 pairs at 2.57 Å, none of the Fe1–Fe1 pairs at 2.58 Å and none at 4.33 Å", "energy_meV_per_magnetic_atom": 70}]}, "structure": {"cell": {"a": 4.414, "b": 5.048, "c": 6.635, "alpha": 100.66, "beta": 108.09, "gamma": 90.43}, "sites": [["Fe", "2i", 0.18, 0.9252, 0.6703], ["Fe", "2i", 0.3271, 0.334, 0.337], ["Ni", "1a", 0, 0, 0], ["Ni", "2i", 0.1688, 0.4156, 0.6581], ["Ni", "2i", 0.3302, 0.8383, 0.339], ["Ni", "2i", 0.5, 0.7543, 0.9963], ["Pt", "1c", 0, 0.5, 0]], "relaxed_in": "r²SCAN", "starting_structure": "a calculated one from the Alexandria database"}, "ground_state": {"method": "r²SCAN", "program": "dft", "energy_above_hull_meV_per_atom": 75}, "notes_on_the_results": {"notes": ["By their coarse meshes of k-points, the list's energies can be several meV off.", "The polarisation is averaged over about 0.1 eV, and is negative since it favours the minority spin.", "This is the lowest state found from 35 collinear starts. The list's distances and energies, per Fe or Ni atom, are from rougher runs with fewer k-points, on the structure relaxed from parallel spins. With the two compared states relaxed and with the full k-points, the best other state lies 47 meV per Fe or Ni atom higher. The list leaves out further states, from +81 up."]}}